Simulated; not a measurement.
{"formula": "CaLa2TiO6", "space_group": "R-3", "property": "spin–orbit splittings at the band edges", "method": {"name": "r²SCAN with spin–orbit coupling", "program": "dft", "known_error": "In our tests on 11 semiconductors with no atom heavier than tellurium, r²SCAN's split-off energies were typically 5% under the measured ones (in Carrier and Wei, arXiv:cond-mat/0403409), while its gaps are usually too narrow, and its spin splittings have had only one test against measurement (Sakano et al., arXiv:1205.3005)."}, "notes": ["The bands, and so the gap, were made self-consistent with spin–orbit coupling, with no atom moved.", "The crystal has an inversion, which with time reversal keeps every level twofold, so no band's spins are split.", "Coordinates of k are in the reciprocal axes of the conventional cell.", "The remaining notes are on the crystal's structure and ground state.", "In a wide-gap oxide of Ti, V, Nb, Ta, Mo or W, the gap in r²SCAN is typically 0 to 15% below the measured edge of absorption, by our tests."], "structure": {"cell": {"a": 5.851, "c": 13.756}, "sites": [["Ca", "3a", 0, 0, 0], ["La", "6c", 0, 0, 0.2596], ["Ti", "3b", 0, 0, 0.5], ["O", "18f", 0.0374, 0.421, 0.2495]], "relaxed_in": "r²SCAN", "starting_structure": "a calculated one from the Materials Project"}, "values": {"r²SCAN_gap_without_the_coupling_eV": 3.71, "r²SCAN_gap_with_the_coupling_eV": 3.71, "valence_top_at": "zone-boundary point k = (0.5, 0, 0.5)", "conduction_bottom_at": "zone-boundary point k = (0, 0.5, 1)", "valence_spin_splitting_meV": 0, "valence_spin_splitting_coefficient_α_eV_Å": 0, "conduction_spin_splitting_meV": 0, "conduction_spin_splitting_coefficient_α_eV_Å": 0}, "ground_state": {"method": "r²SCAN", "program": "dft", "energy_above_hull_meV_per_atom": 32, "magnetic_order": "none"}, "notes_on_the_results": {"notes": ["Without the coupling, neither edge is a threefold level that lies clear of the other bands, so no split-off energy is given.", "The remaining notes are on the crystal's structure and ground state.", "Another structure of this formula, one from our own calculations in space group P2_1/c, lies 26 meV per atom below the crystal."]}, "run_times": {"this_property": ["r²SCAN+SOC single point with band energies (10 atoms, 4×4×4 k-mesh, with a search for the band edges over many further k-points): 7 s on 16 vCPUs (AMD EPYC)."]}}